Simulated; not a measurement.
{"material": "amorphous Hf₅₂Sc₄₈ oxynitride with 50% N", "nominal_atomic_percent": {"Hf": 21.59, "N": 29.24, "O": 29.24, "Sc": 19.93}, "how_its_cells_were_made": "The learned potential PET-MAD-S 1.6 cooled 6 melts of about 100 atoms (starting temperature 4300 to 4500 K) at 96 to 290 K/ps, with its pressure corrected to DFT's, to 45% of their starting temperature, and then to 300 K in a few ps. VASP, in r²SCAN+rVV10 without spin, then relaxed each glass's atoms and volume at 0 K. Springs kept the hot anions from pairing. So fast a quench leaves more disorder than a real glass has, and the composition may really crystallise or unmix.", "cell": "Number 3 of 6. One cell's values scatter about the glass's.", "atoms_in_the_cell": {"Hf": 22, "N": 30, "O": 29, "Sc": 20}, "structure": {"method": "A learned potential's quench, last relaxed in r²SCAN+rVV10 by our DFT code.", "cubic_cell_side_angstrom": 10.96, "positions_angstrom": {"Hf": [[0.9, 2.04, 5.72], [8.78, 4.57, 2.16], [10.09, 7.06, 7.59], [5.84, 5.94, 1.56], [4.69, 6.41, 6.03], [8.42, 7.5, 0.67], [2.01, 10.59, 2.96], [10.64, 4.6, 4.53], [3.43, 3.04, 4.11], [6.25, 2.32, 1.67], [3.07, 8.33, 0.64], [2.71, 0.59, 7.41], [0.84, 4.39, 8.31], [3.52, 5.95, 9.06], [6.49, 3.45, 4.64], [7.67, 6.44, 4.35], [7.9, 9.81, 2.72], [9.28, 1.51, 2.32], [4.83, 9.35, 8.26], [7.02, 6.95, 8.81], [0.34, 1.62, 9.68], [8.76, 9.8, 8.63]], "N": [[4.61, 4.4, 5.31], [4.56, 4.08, 9.05], [3.63, 10.02, 3.98], [6.79, 5.01, 3.12], [10.23, 3.23, 9.07], [10.69, 5.29, 6.64], [8.25, 7.92, 7.45], [4.99, 1.39, 0.34], [3.1, 9.5, 7.32], [3.39, 1.72, 5.79], [0.8, 9.27, 3.87], [9.44, 5.9, 3.58], [9.61, 8.97, 1.44], [6.04, 7.52, 5.09], [9.71, 5.9, 0.75], [1.51, 7.29, 1.54], [7.64, 0.65, 1.46], [1.56, 2.44, 7.75], [0.99, 6.07, 4.0], [2.74, 5.38, 7.36], [2.11, 10.14, 0.96], [10.41, 3.39, 2.68], [6.52, 10.12, 4.14], [4.27, 7.16, 1.96], [2.39, 7.61, 9.81], [5.11, 7.23, 8.05], [5.16, 2.2, 3.44], [6.86, 6.09, 10.74], [0.65, 8.08, 6.67], [2.04, 4.83, 10.14]], "O": [[5.29, 4.08, 0.82], [10.04, 2.77, 5.78], [2.74, 3.99, 2.27], [7.88, 2.74, 3.19], [7.94, 3.5, 0.5], [9.9, 0.17, 9.67], [10.62, 5.93, 9.18], [6.46, 1.93, 5.96], [4.46, 9.61, 10.28], [5.76, 10.33, 6.74], [2.04, 2.09, 10.89], [8.86, 10.42, 6.73], [6.92, 10.65, 9.05], [9.46, 0.13, 3.66], [10.49, 8.64, 9.28], [10.82, 1.16, 0.93], [7.34, 2.71, 8.49], [1.65, 3.78, 5.07], [1.02, 0.04, 6.05], [6.18, 9.38, 1.59], [7.34, 7.4, 2.38], [3.2, 7.24, 5.06], [8.81, 8.54, 4.45], [7.99, 5.17, 8.52], [1.61, 10.94, 9.17], [1.72, 1.62, 3.46], [7.75, 8.49, 9.98], [4.32, 0.84, 8.55], [7.73, 4.75, 5.72]], "Sc": [[3.68, 3.5, 7.14], [10.84, 7.53, 2.93], [2.58, 6.08, 2.79], [3.55, 3.49, 10.88], [1.16, 2.72, 1.82], [2.28, 9.08, 5.42], [0.82, 6.38, 10.81], [3.31, 0.4, 10.58], [6.27, 10.65, 0.11], [6.44, 3.99, 9.86], [5.15, 0.48, 4.86], [9.18, 4.65, 10.13], [8.72, 3.64, 7.23], [10.88, 9.98, 0.27], [7.28, 9.2, 5.81], [1.45, 8.9, 8.49], [10.25, 9.88, 5.18], [6.28, 1.18, 7.83], [1.53, 6.29, 5.9], [5.17, 8.69, 3.39]]}}, "density": {"method": "The volume that VASP's r²SCAN+rVV10 gave after the learned potential's quench.", "known_error": "It was 4% from the measured density (root mean square) in 45 oxide glasses and dense films.", "g_per_cm3": 7.2}, "thermal_conductivity": {"method": "Calculated by the harmonic theory of Allen and Feldman, in r²SCAN+rVV10 without spin, by our plane-wave PAW DFT code. That relaxed the cell's atoms again at its volume, to 0.003 eV/Å, and found its force constants by perturbation theory, at 500 eV and Γ. They were interpolated to 4×4×4 wavevectors, with the long-ranged forces of the Born charges. A mode's diffusivity sums its couplings to the others by the heat flux, and we gave that sum's delta function a Gaussian's standard deviation of 1.1 meV, which is four spacings of the lower half of the modes. The modes have Bose–Einstein statistics, and the structure is frozen at every temperature. Anharmonicity, the long free paths of sound waves, any electrons' heat and a film's interfaces are left out.", "known_error": "It usually reads low, and it failed its check on films. For about 55 bulk oxide glasses at room temperature, it gave a median 0.8 of the measured value, and 0.65 to 1.1 for eight in ten. About a quarter of those were measured as diffusivities, which we multiplied by our own heat capacities. For 19 oxide and nitride films the median was 0.8 too, but that range was 0.5 to 1.6, and it predicted the changes between one laboratory's films no better than assuming none. In–Zn and In–Ga–Zn oxides read 0.45 to 0.75, and no oxide of Hf or Zr could be checked. Other temperatures are nearly unchecked, and the cold values can be much lower still, as Si₃N₄'s was at 100 K.", "at_300_k_w_per_m_k": 0.831, "along_x_y_and_z_at_300_k_w_per_m_k": [0.828, 0.885, 0.78], "by_temperature_w_per_m_k": {"100 K": 0.391, "150 K": 0.552, "200 K": 0.675, "250 K": 0.766, "300 K": 0.831, "400 K": 0.913, "500 K": 0.959, "600 K": 0.986}}, "dielectric_response": {"method": "Perturbation theory in r²SCAN+rVV10 by our DFT code, on a shifted 2×2×2 mesh, with the ions' part from the harmonic modes at Γ. One soft mode can dominate that part in a cell.", "known_error": "These weren't themselves checked against measurements. In 356 oxide cells both constants were a median 2% above those of a method in VASP, whose static constant erred by about 25% against measured oxides. That one was 1.6 to 1.8 times too high for five of nine films with much La or Zr, and only 0.4 to 0.6 of the four highest measured constants, those of Nb₂O₅, SrTa₂O₆, LaLuO₃ and a bismuth borate.", "electronic_dielectric_constant": 5.86, "static_dielectric_constant": 23.0, "mean_born_charges_e": {"Hf": 4.61, "N": -3.28, "O": -2.69, "Sc": 3.76}}, "notes_on_the_results": {"remarks": ["3 of the 6 melts showed Bragg peaks at first, and ended amorphous only when cooled again, faster."]}, "run_times": ["r²SCAN+rVV10 relaxation, perturbation theory with a field and Allen–Feldman sums in our DFT code (101 atoms): 815 s on 16 vCPUs (AMD EPYC)."]}